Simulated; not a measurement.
{"formula": "IrSbS", "space_group": "Pbca", "property": "self-trapping of a carrier as a small polaron", "of": {"carrier": "electron"}, "method": {"name": "r²SCAN supercell at one k-point, searched from several distortions in PBEsol, with the carrier's self-interaction avoided by taking its energy from an orbital of the distorted, neutral cell and its forces from a run with a twentieth of it", "program": "VASP 6.6.1, with our DFT code for the permittivities", "known_error": "In 34 cases in oxides and halides, of which only three were free holes, it agreed with measurement on whether a carrier traps itself."}, "notes": ["A starting distortion around a single atom was calculated for Ir and Sb, and for no other element.", "The values leave out spin–orbit coupling.", "The remaining notes are on the crystal's structure and ground state.", "The gap in r²SCAN is typically 20 to 30% too narrow, by our tests."], "caution": "Some of these results are doubtful; see the notes after them.", "values": {"trapping_energy_eV": 0.0}, "structure": {"cell": {"a": 6.074, "b": 6.159, "c": 12.189}, "sites": [["Ir", "8c", 0.0102, 0.1755, 0.1202], ["Sb", "8c", 0.118, 0.061, 0.3203], ["S", "8c", 0.1226, 0.6905, 0.5675]], "relaxed_in": "r²SCAN", "starting_structure": "a guess, made by putting other elements into another crystal's structure, and relaxing or resizing it with learned potentials"}, "ground_state": {"method": "r²SCAN", "program": "our DFT code", "energy_above_hull_meV_per_atom": 0, "magnetic_order": "none"}, "notes_on_the_results": {"notes": ["The supercell has 96 atoms, and its images lie 12.3 Å apart. In that cell, at one mean-value k-point, away from Γ, VASP relaxed four starting distortions with PBEsol, in which none bound the electron, and then the likeliest of them with r²SCAN. In r²SCAN, at that k-point, the undistorted cell's lowest empty orbital is 73% on Ir, 15% on S and 12% on Sb, counting only what lies within spheres about the atoms, which would miss much of it if it is s-like.", "No self-trapped electron was found. From the likeliest starting structure it spread too far to count as localised in both functionals, even when the forces that it exerts on the atoms were artificially increased. So the trapping energy is given as 0. A large polaron, wider than the cell, isn't ruled out.", "Another form of this crystal is 4 meV per atom lower, so this one may be unstable to a distortion that this supercell can't hold."]}, "run_times": {"this_property": ["Our DFT code, r²SCAN single point (24 atoms, 24 k-points): 16 s on 4 vCPUs (AMD EPYC).", "Our DFT code, r²SCAN DFPT Γ-point phonons, permittivity and Born charges with their ground state (24 atoms, 48 k-points, further k-points of its own for the field's response): 2.7 min on 16 vCPUs (AMD EPYC)."]}}